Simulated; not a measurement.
{"formula": "Ba2AgAuSb2", "space_group": "P-6m2", "property": "electric field gradients and quadrupole couplings", "method": {"name": "r²SCAN+rVV10", "program": "dft", "known_error": "These runs use's own PAW data, which differ from the ground state's."}, "notes": ["The gradients are for atoms at rest. Vzz is the tensor's principal value of largest size. A coupling is the size of eQVzz/h, for the isotope's tabulated quadrupole moment Q (Stone, IAEA, INDC(NDS)-0833, 2021). A site's number counts its element's sites in the structure's order.", "Spin–orbit coupling is left out, which can move the gradients at and beside Au and Sb. In our tests it moved some heavy elements' by next to nothing, and Bi's in Bi₂Se₃ by over half."], "caution": "Some of these results are doubtful; see the notes after them.", "structure": {"cell": {"a": 4.806, "c": 9.262}, "sites": [["Ba", "2g", 0, 0, 0.2513], ["Ag", "1c", "1/3", "2/3", 0], ["Au", "1f", "2/3", "1/3", 0.5], ["Sb", "1d", "1/3", "2/3", 0.5], ["Sb", "1e", "2/3", "1/3", 0]], "relaxed_in": "r²SCAN+rVV10", "starting_structure": "a calculated one from the Open Quantum Materials Database"}, "values": {"sites": {"Ba": {"Vzz_1e21_V_per_m2": -1.07, "asymmetry": 0.0, "isotope": "137Ba", "quadrupole_coupling_size_MHz": 6.1, "highest_NQR_line_MHz": 3.05}, "Ag": {"Vzz_1e21_V_per_m2": 18.5, "asymmetry": 0.0}, "Au": {"Vzz_1e21_V_per_m2": 41.4, "asymmetry": 0.0, "Vzz_axis": "along c", "isotope": "197Au", "quadrupole_coupling_size_MHz": 548, "highest_NQR_line_MHz": 274}, "Sb1": {"Vzz_1e21_V_per_m2": -26.6, "asymmetry": 0.0, "isotope": "121Sb", "quadrupole_coupling_size_MHz": 350, "highest_NQR_line_MHz": 105}, "Sb2": {"Vzz_1e21_V_per_m2": -14.3, "asymmetry": 0.0, "isotope": "121Sb", "quadrupole_coupling_size_MHz": 188, "highest_NQR_line_MHz": 56.4}}}, "ground_state": {"method": "r²SCAN+rVV10", "program": "dft", "energy_above_hull_meV_per_atom": 1, "magnetic_order": "none"}, "notes_on_the_results": {"notes": ["By Löwdin's projections in the DFT code, Au's d orbitals hold 9.70 electrons, and dxy + dx²−y² − (dxz + dyz)/2 − dz² is −0.05, with z along the axis of Vzz. These counts move charge from anions to cations, so they compare only between sites with like neighbours, and to about 0.03 electron. A positive imbalance makes Vzz more positive, but uneven p orbitals, which aren't counted, often outweigh it.", "The gradient at Au is less sure than the known error says. Those of linear gold(I) were 11 to 38% too small, and those of square-planar gold(III) up to 1.9 mm/s off, most of all where the measured one is near zero.", "At Ba, Ag, Sb1 and Sb2, a coarser mesh of k-points may change the gradient by up to a quarter, or by 0.04 × 10²¹ V/m² where it is small."]}, "run_times": {"this_property": ["r²SCAN+rVV10 single point with electric field gradients (6 atoms, 2,601 k-points): 2.0 min on 4 vCPUs (Intel Xeon).", "r²SCAN+rVV10 single point with electric field gradients on a coarser k-mesh as a check (6 atoms, 1,183 k-points): 23 s on 4 vCPUs (Intel Xeon).", "r²SCAN+rVV10 single point (6 atoms, 600 k-points): 29 s on 4 vCPUs (AMD EPYC).", "Together these used 11 vCPU-minutes."]}}